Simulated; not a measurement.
{"formula": "Fe2CoNi8", "space_group": "C2/m", "property": "magnetocrystalline anisotropy and orbital moments", "method": {"name": "r²SCAN with spin–orbit coupling, in the projected form, by second variation, summed by tetrahedra, without the spins' canting", "program": "dft", "known_error": "On 20 ferromagnetic metals in our tests, given their measured structures and orders, it had the measured easy direction for 16 and the anisotropy constant within a factor of two for 10, but another order can reverse its sign. r²SCAN has no unique form for spins that can tilt. On 60 random magnets with small cells, in the DFT code but with smearing, older PAW data and coarser k-meshes, the spin–orbit part in its multicollinear form, which we trust less, differed from the projected form's by a median of 21%, and had the other sign for 6."}, "notes": ["The anisotropy field is 2K/M, the magnetic hardness is √(K/μ₀M²), and the bound on the energy product is for a coercivity as large as that field.", "The anisotropy is for 0 K, and includes the dipolar energy. We haven't tested the orbital moments against measurements.", "An element's sites are numbered as they come in the structure.", "The remaining notes are on the crystal's structure and ground state.", "r²SCAN puts the magnetic metals Cr, Fe and Co too low in energy beside many of their compounds, so one that has been made can seem unstable, most of all where that element is among its competing phases.", "r²SCAN can give a metal moments that are too large, or that the real one lacks, and can choose the wrong order."], "caution": "Some of these results are doubtful; see the notes after them.", "values": {"anisotropy_constant_MJ_per_m3": 0.078, "anisotropy_energy_meV_per_magnetic_atom": 0.0053, "easy_axis": "b", "hard_axis": "[0.60 0 1]", "direction_is_clear_of_the_k_point_error": true, "anisotropy_field_T": 0.15, "magnetic_hardness_parameter": 0.23, "bound_on_the_energy_product_kJ_per_m3": 140, "spin_magnetisation_T": 1.34, "orbital_moments_μB": {"spins along b": {"Fe": 0.053, "Co": 0.086, "Ni1": 0.048, "Ni2": 0.044, "Ni3": 0.046, "Ni4": 0.049}, "spins along [1 0 −4]": {"Fe": 0.055, "Co": 0.092, "Ni1": 0.043, "Ni2": 0.048, "Ni3": 0.043, "Ni4": 0.055}}}, "structure": {"cell": {"a": 12.634, "b": 3.518, "c": 5.539, "beta": 105.35}, "sites": [["Fe", "4i", 0.2756, 0, 0.3559], ["Co", "2a", 0, 0, 0], ["Ni", "4i", 0.0916, 0, 0.45], ["Ni", "4i", 0.1792, 0, 0.9097], ["Ni", "4i", 0.3625, 0, 0.8171], ["Ni", "4i", 0.4559, 0, 0.2707]], "relaxed_in": "r²SCAN", "starting_structure": "a calculated one from the Alexandria database"}, "ground_state": {"method": "r²SCAN", "program": "dft", "energy_above_hull_meV_per_atom": 51, "magnetic_order": "ferromagnetic"}, "notes_on_the_results": {"notes": ["Spin–orbit coupling is added to the collinear state by second variation. In r²SCAN the spin moments within atomic spheres are Fe 3.07, Co 2.09, Ni1 0.79, Ni2 0.80, Ni3 0.77, Ni4 0.78 μB. The magnetic atoms are taken to be those of Fe, Co, Ni1, Ni2, Ni3 and Ni4.", "The easiest direction is b. Spins along [1 0 −4] cost 0.0053 meV per magnetic atom more, and along [0.60 0 1], the hardest, 0.0279. The barrier between the first two is K = 0.078 MJ/m³, to within about 0.022 from the k-points and how they are summed.", "In meV per magnetic atom, the energy along [1 0 −4] less that along b is made of +0.0054 from spin–orbit coupling in second variation with smearing, −0.0015 from removing the smearing and +0.0014 from the dipolar fields between the atoms (without a sample's shape). Half the change in each element's spin–orbit energy is Fe +0.0014, Co −0.0205, Ni +0.0244. That splits what two elements cause together equally between them, and would add up to the first part if second order were exact.", "Orbital moments are means over a site's atoms, projected on orthogonalised (Löwdin) atomic orbitals, in second variation, and positive where parallel to the atom's spin.", "The elements' parts nearly cancel, so second variation may be far off a self-consistent result.", "The dipolar part is summed over the spin density of the run without spin–orbit coupling. It leaves out each atom's field on itself, taking an atom to be all the points that lie nearest to it.", "In its projected form, r²SCAN sees the spin density only along the direction that is being tested, so a tilt of the spins away from that direction has no exchange field. Symmetry lets the spins cant when they lie along some of these directions. The projected form leaves out the energy of that canting, which can exceed the whole anisotropy, and reverse its sign.", "The finest k-mesh has 3,240 points. The directions' energies are summed on it by tetrahedra, which have no smearing but converge more slowly with the k-mesh. The density, the spin and orbital moments and the elements' shares have a Gaussian smearing of 0.1 eV. The PAW data and the cutoff, of 561 eV, are the defaults of the DFT code.", "The remaining notes are on the crystal's structure and ground state.", "Another structure of this formula, one from Alexandria in space group C2/m too but with its atoms arranged differently, lies 18 meV per atom below the crystal."]}, "run_times": {"this_property": ["r²SCAN single point (11 atoms, 405 k-points, spin-polarised): 49 s on 8 vCPUs (Intel Xeon).", "NumPy and SciPy, dipolar sum over the spin density: 6 s on 8 vCPUs (Intel Xeon).", "r²SCAN single point with force-theorem magnetic anisotropy, continued from the converged state (11 atoms, 405 k-points, 3,240-point k-mesh for the non-self-consistent bands, spin-polarised): 8.0 min on 8 vCPUs (Intel Xeon).", "Together these used 71 vCPU-minutes."]}}